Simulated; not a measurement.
{"formula": "TaNb2Au2", "space_group": "I4/mmm", "property": "optical response and colour of a metal", "method": {"name": "r²SCAN", "program": "dft", "known_error": "In our tests on 21 metals, its reflectance near 633 nm missed the measured one by 4 percentage points in the median, but by 19 to 28 in copper, TiN and AuAl₂, and in an earlier test by 38 in VN."}, "notes": ["The spectrum is that of independent particles, without local fields or spin–orbit coupling. The free electrons' damping isn't calculated, but taken as 0.1 eV. The transitions between bands are smeared by 0.1 eV, and their lifetimes, which would smooth peaks and dips, are left out.", "A reflectance is a flat surface's at normal incidence, and the colour is that of its mirror reflection in daylight. They and ε are means over polarisations. The film is free-standing and has that mean ε, and the sunlight is AM1.5G. The sphere is far smaller than the wavelength, and a value for a range is a mean over photon energy.", "r²SCAN puts the filled d bands of Au too high, so any transitions from them begin too low, in a true metal by some tenths of an eV.", "The lowest plasmon is taken as the first energy at which ε₁ rises through zero with an ε₂ under 2, or under 5 if that zero is sharp. The strongest peak of energy loss can lie far higher. Over 8 eV ε₁ often grazes zero, so the plasmon can be many eV wide, and another zero could have counted. Its energy hasn't been tested against measurement."], "values": {"unscreened_plasma_energy_of_free_electrons_eV": 4.19, "least_unscreened_plasma_energy_over_polarisations_eV": 3.27, "polarisation_of_plasmon_and_onset": "across c", "lowest_plasmon_eV": 14.14, "interband_onset_eV": null, "reflectance_percent": {"450 nm": 55, "550 nm": 56, "633 nm": 54, "650 nm": 53}, "permittivity_at_633_nm": {"ε1": 7.8, "ε2": 25}, "interband_ε2": {"0.5 eV": 43, "0.75 eV": 40, "1 eV": 32, "1.25 eV": 35, "1.5 eV": 27, "2 eV": 25, "3 eV": 18, "5 eV": 13}, "colour_CIELAB": {"L*": 79, "a*": -1, "b*": 0, "C*": 1}, "sunlight_absorbed_by_an_opaque_piece_percent": 42, "daylight_through_a_10_nm_film_percent": 17, "width_of_hyperbolic_range_eV": 0.0, "absorption_of_a_small_sphere_in_water_um2_per_um3": {"400 to 700 nm": 11, "700 to 1350 nm": 4.3}, "mean_interband_ε2_from_800_to_2500_nm": 35}, "structure": {"cell": {"a": 3.395, "c": 15.317}, "sites": [["Ta", "2a", 0, 0, 0], ["Nb", "4e", 0, 0, 0.3993], ["Au", "4e", 0, 0, 0.1994]], "relaxed_in": "r²SCAN", "starting_structure": "a calculated one from the Open Quantum Materials Database"}, "ground_state": {"method": "r²SCAN", "program": "dft", "energy_above_hull_meV_per_atom": 5, "magnetic_order": "none"}, "notes_on_the_results": {"notes": ["The free electrons' plasma energy is 4.19 eV (4.6 across c and 3.3 along c). The plasmon is given for light polarised across c, where the crystal conducts best. That polarisation's ε₁ first rises through zero at 0.83 eV, but with an ε₂ of 35 that is too damped to count as a plasmon. The lowest zero that is sharp, or has little loss, is the plasmon at 14.14 eV.", "For light polarised across c, the ε₂ of the transitions between bands is already over 1 at 0.3 eV, the lowest energy that is looked at, so no onset is given. A clear window, in which it stays under 1 just above the plasmon, is looked for only where the plasmon lies under 5 eV.", "At 633 nm, depending on the polarisation, it reflects 54% across c and 52% along c, a contrast of 3 points by the unrounded values.", "The absorption of a small sphere of it in water has no strong, clear peak between 0.5 and 5 eV, but rises to 43 μm² per μm³ by 5 eV. The sphere's plasmon needs ε₁ near −3.5 and a small ε₂.", "From 3.30 eV to 4.54 eV, ε₁ is negative for one polarisation and positive for another, and that is the widest of several such stretches. But to count as hyperbolic it has to be larger in size than ε₂ in both, and no such range is 0.05 eV wide. Within that stretch it comes nearest at 3.64 eV, where ε is −3.1 + 19i across c and 3.0 + 18i along c."]}, "run_times": {"this_property": ["r²SCAN single point with independent-particle optics (5 atoms, 675 k-points, 42 empty bands, k·p interpolation between the k-points): 4.7 min on 4 vCPUs (AMD EPYC)."]}}